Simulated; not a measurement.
{"formula": "Li4Cr2Si3O10", "space_group": "C2/c", "property": "orbital make-up of the electronic states", "method": {"name": "r²SCAN+U (U = 1 eV on Cr), with Löwdin's projections of the states", "program": "our DFT code", "known_error": "In our tests on eleven compounds of Cr to Ni, VASP's U, which acts on other orbitals than our DFT code's, gave the d states 1 to 9 points more of the valence edge, in one made the lowest empty state another band's, and moved the d states' centre up by up to 0.4 eV and the anion's p down by up to 0.6 in the five where those were compared, while another choice of orbitals often changes a share by 10 to 60% of itself."}, "notes": ["Our DFT code projects the states on free atoms' orbitals, made orthogonal by Löwdin's method, and our own script averages over energy, so counts and shares are approximate.", "A shell's centre is the mean energy of the middle 80% of its filled states, over all its element's atoms, and its marks are the means around their 10% and 90% points. Its count includes its share of the bonds, so a formally empty shell has one too.", "What a shell has below the lowest energy that is counted, as in the 2s bands of N, O and F, is left out, so its count can be short.", "Energies are from the valence-band top, and states are counted down to −12 eV. A shell may have gaps between its marks, so its centre is a mean and needn't be a level. Weight in a distant band can pull a mark far out, and the centre too.", "The U lowers the filled states of the shell that it acts on and raises the empty ones, so these figures depend on its size.", "The shares of the highest filled and the lowest empty state are means over any states that are degenerate with them. Those within 0.3 eV can differ, since a flatter band nearby can outweigh that state.", "The rest of the states lies in shells that aren't named, such as most elements' outer s, or in no orbital, as between the atoms. Most metals' empty p shells aren't projected on, so their neighbours' counts and shares take in part of that weight.", "The remaining notes are on the crystal's structure and ground state.", "In our tests on oxides, the gap in r²SCAN with a U missed measured ones by 0.5 eV on average, and was about as often too wide as too narrow.", "r²SCAN+U can choose the wrong magnetic order, or give one to a crystal that really has none."], "caution": "The crystal's structure or ground state is in some doubt; see the notes after the results.", "values": {"filled_shells": {"Cr 3d": {"electrons_per_atom": 4.4, "centre_eV": -1.53, "lower_mark_eV": -5.5, "upper_mark_eV": -0.1}, "Si 3p": {"electrons_per_atom": 0.9, "centre_eV": -6.68, "lower_mark_eV": -8.8, "upper_mark_eV": -4.5}, "O 2p": {"electrons_per_atom": 5.2, "centre_eV": -5.09, "lower_mark_eV": -7.9, "upper_mark_eV": -3.4}}, "shares_within_0.3_eV_of_the_valence_band_top_percent": {"Cr 3d": 77, "O 2p": 16, "Si 3p": 1, "the rest": 6}, "shares_within_0.3_eV_of_the_conduction_band_bottom_percent": {"Cr 3d": 72, "O 2p": 14, "Si 3p": 2, "the rest": 11}, "shares_of_the_highest_filled_state_percent": {"Cr 3d": 75, "O 2p": 19, "the rest": 5}, "shares_of_the_lowest_empty_state_percent": {"Cr 3d": 51, "O 2p": 10, "Si 3p": 2, "the rest": 37}}, "structure": {"cell": {"a": 9.158, "b": 5.549, "c": 16.465, "beta": 98.73}, "sites": [["Li", "8f", 0.1984, 0.1291, 0.2258], ["Li", "8f", 0.247, 0.4176, 0.4475], ["Cr", "8f", 0.0849, 0.3893, 0.0819], ["Si", "4e", 0, 0.6131, 0.25], ["Si", "8f", 0.0621, 0.0924, 0.9012], ["O", "8f", 0.0623, 0.3336, 0.9583], ["O", "8f", 0.1024, 0.2029, 0.8129], ["O", "8f", 0.1019, 0.0299, 0.1156], ["O", "8f", 0.1152, 0.4609, 0.2062], ["O", "8f", 0.1927, 0.0892, 0.435]], "relaxed_in": "r²SCAN+U (U = 1 eV on Cr)", "starting_structure": "a calculated one from the Materials Project"}, "ground_state": {"method": "r²SCAN+U", "program": "our DFT code", "energy_above_hull_meV_per_atom": 67, "magnetic_order": "antiferromagnetic"}, "notes_on_the_results": {"notes": ["The remaining notes are on the crystal's structure and ground state.", "The lowest calculated mixture of competing phases rests on the fitted energy of Cr, with which that metal's compounds are usually off by 0.1 eV for each of its atoms, and seldom by over 0.3. Alloys and other metal-rich compounds of Cr are left out in r²SCAN+U, and one of them might lower the mixture.", "The electrons with a U may settle in several states, and this is the lowest that a search found in this cell."]}, "run_times": {"this_property": ["Our DFT code, r²SCAN+U single point with density of states (76 atoms, 45 k-points, 240-point k-mesh for the density of states, spin-polarised): 4.5 min on 16 vCPUs (AMD EPYC)."]}}